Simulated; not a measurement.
{"formula": "La2O3", "space_group": "Ia-3", "property": "point defect", "of": {"defect": "Cl on O's site"}, "method": {"name": "HSE06 supercell at one k-point, with the atoms relaxed from where r²SCAN left them after a search in PBEsol, and corrected for its size, with r²SCAN's changes of energy in a larger supercell of 160 atoms", "program": "VASP 6.6.1, with our DFT code for the band gap and the permittivities, and pydefect 0.10.1 for the correction", "known_error": "Twenty donors' levels were 0.13 eV from measured ones on average, but the eight deeper than 0.1 eV were 0.3 off and the worst 1.2; those tests had no larger supercell and no relaxation in the hybrid."}, "notes": ["Charges from +1 to −1 were calculated, in a supercell of 80 atoms whose images lie 11.4 Å apart. There, at one mean-value k-point, away from Γ, VASP relaxed twelve defect structures with PBEsol, and then, with r²SCAN, the best at each charge that the defect held. A relaxation stops, often at its first step in the second functional, once it is predicted to gain under 4 meV more in the first or 8 meV in the second, and that gain is counted. One that runs out of steps may have up to 50 meV left. The size correction (after Kumagai and Oba) uses a static permittivity of 17.3.", "Only the nearest neighbours are listed, so longer bonds may be left out.", "The remaining notes are on the crystal's structure and ground state.", "The gap in r²SCAN is typically 20 to 30% too narrow, by our tests."], "caution": "Some of these results are doubtful; see the notes after them.", "structure": {"cell": {"a": 11.379}, "sites": [["La", "8a", 0, 0, 0], ["La", "24d", 0.2789, 0, 0.25], ["O", "48e", 0.102, 0.1393, 0.6285]], "relaxed_in": "r²SCAN", "starting_structure": "a calculated one from the Materials Project"}, "values": {"host_band_gap_eV": 4.94, "stable_charges": null, "transition_levels": [{"charges": "+1/0", "above_valence_band_eV": null, "below_conduction_band_eV": null}]}, "ground_state": {"method": "r²SCAN", "program": "our DFT code", "energy_above_hull_meV_per_atom": 0, "magnetic_order": "none"}, "notes_on_the_results": {"notes": ["VASP then relaxed the perfect cell and three of the defect's structures in HSE06, on the same lattice. The perfect cell's atoms moved by up to 0.01 Å, which gained 0.00 eV, and the defect's structures were given the same moves beforehand. The valence-band top is the perfect cell's highest level, moved by r²SCAN's step from its k-point to the true top. The gap of 4.94 eV is HSE06's by our DFT code on r²SCAN's structure, plus the 0.02 eV by which relaxing widened it at the cell's k-point.", "The study in r²SCAN has these doubts. At a charge of 0 the electron settles on La, whose empty 4f levels r²SCAN puts too low, so that charge's energy and levels aren't settled. The hybrid started only from its structures, so a level beside a charge of 0 isn't settled here either.", "With r²SCAN, VASP also relaxed the states that are stable or nearly so in a larger supercell, of 160 atoms whose images lie 16.1 Å apart, and corrected them likewise. That changed their energies by −0.03 eV at +1 and −0.01 eV at 0. HSE06 wasn't run in that cell, and its energies at those charges are given the same changes.", "As the Fermi level rises through the gap, the defect's charge seems to go from +1 to 0. (+1/0) isn't settled, and came out 4.28 eV above the valence-band top and 0.66 eV below the conduction-band bottom. No negative state was found to be stable in the gap (but no starting structure put a second electron into the first one's distortion).", "Counting from the valence-band top, the study from r²SCAN's energies, in HSE06's gap of 4.92 eV on r²SCAN's structure, has (+1/0) at 4.13 eV. That study's energy at a charge of 0 isn't plain r²SCAN's, whose self-interaction tends to spread a carrier. The trapped electron's energy is taken from its orbital, as calculated in the same structure without that carrier. Not all of that study's levels are settled.", "At a charge of +1, it has 4 La at 2.69 to 3.00 Å and 2 O at 3.07 to 3.11 Å, where O had 4 La at 2.42 to 2.50 Å and 1 O at 3.09 Å, and lies 0.4 Å off the site. At a charge of 0, with one unpaired electron and 85% of the atoms' spin on four La, it has 4 La at 2.70 to 3.01 Å and 2 O at 3.08 to 3.11 Å, where O had 4 La at 2.42 to 2.50 Å and 1 O at 3.09 Å, and lies 0.4 Å off the site.", "The defect's own relaxation in HSE06 gained 0.02 eV at +1 and 0.01 eV at 0. With self-interaction taken out, the study in r²SCAN traps an electron 0.80 eV from the conduction-band bottom, at a charge of 0. Methods can differ by half an eV or more on such a carrier, even on one structure.", "The following capture's numbers are only for information, and aren't settled, since its level isn't. At a charge of 0 the defect can capture a hole from the valence-band top, which frees 4.28 eV. The atoms then move, by 2.9 amu^½ Å in mass-weighted distance, and give 0.85 eV to phonons, so the emission peaks at 3.43 eV. Of that relaxation, 0.21 eV is the correction for the cell's size, mostly for the ions' polarisation beyond it. The motion and its forces are only those within the cell. By the forces that set off that motion, the phonons' mean energy is 47 meV, and so the Huang–Rhys factor is 18. That makes the band 0.47 eV wide at half its height in the cold, and 0.55 eV at 300 K. The two states' parabolas cross 3.4 eV up, which is the classical barrier to capture without light. Any error in HSE06's gap passes into these energies.", "Much of the conduction-band bottom lies on La, whose 4f levels r²SCAN misplaces, so the defect's levels are less sure than usual. At a charge of −1 the extra electrons spread widely from each of the search's usual starting structures that settled in PBEsol, whose conduction band lies too low. So four distorted starting structures were relaxed again at a k-point where that band lies 0.29 eV higher. None gave a settled structure with those electrons localised in the gap. A DX centre isn't ruled out.", "HSE06 often makes so wide a gap too narrow, by a few tenths of an eV or, in the widest, by over 2 eV, so levels may lie further from one edge or both than is given, and one just inside the true gap may be missed.", "Another form of this crystal is 3 meV per atom lower, so this one may be unstable to a distortion that this supercell can't hold."]}, "run_times": {"this_property": ["Our DFT code, r²SCAN single point (40 atoms, 3×3×3 k-mesh): 14 s on 4 vCPUs (AMD EPYC).", "Our DFT code, HSE06 single point with band energies (40 atoms, 2×2×2 k-mesh, bands at 2 k-points): 3.7 min on 16 vCPUs (AMD EPYC).", "Our DFT code, r²SCAN single point with band energies (40 atoms, 3×3×3 k-mesh, bands at 4 k-points): 11 s on 16 vCPUs (AMD EPYC).", "Our DFT code, r²SCAN DFPT Γ-point phonons, permittivity and Born charges with their ground state (40 atoms, 3×3×3 k-mesh, further k-points of its own for the field's response): 2.3 min on 16 vCPUs (AMD EPYC).", "pydefect, finite-size charge corrections, 24 runs: 2 to 5 s each on 4 vCPUs, summing to 59 s.", "Its runs, timed or not, include those on the perfect crystal, and the semilocal search for the defect's structures."]}}